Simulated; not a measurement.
{"material": "amorphous Sn₅₄Ga₂₄In₂₂ oxide", "family": "amorphous oxide semiconductors", "design": {"base": "Sn", "second": "In", "second_percent": 22, "third": "Ga", "third_percent": 24, "fourth": null, "fourth_percent": 0}, "nominal_atomic_percent": {"Ga": 8.66, "In": 7.94, "O": 63.9, "Sn": 19.49}, "method": "One cell of this glass, which learned potentials quenched from the melt and DFT then relaxed. One cell's values scatter about the glass's. Springs kept the hot anions from pairing. So fast a quench leaves more disorder than a real glass has, and the composition may really crystallise or unmix. VASP then calculated the cells in r²SCAN+rVV10 at one k-point, without spin. A cell counts as relaxed if no force is over 0.15 eV/Å. A learned potential proposes how the ions follow a strain or a field, and directions in which it slides are pinned. That can leave one cell's modulus a fifth too high. The moduli are Voigt's averages, an upper bound. Neighbours are counted within 1.32 times the cation's usual distance to its three nearest anions, and their means are over the cations. The mean bond length averages each kind of bond's median. The formation energy is from the elements' crystals and molecules, whose runs had their own cutoff and k-meshes, with no correction. The electrons' responses are plain r²SCAN's. ε∞ is from our DFT code, by perturbation theory on a 3×3×3 mesh, with the cells as VASP had relaxed them. The ions' part of κ is VASP's, with Born charges from a finite field at one k-point. The spectrum is VASP's, of independent electrons on a 3×3×3 mesh, with the empty bands raised by HSE06's shift. Tauc's line is fitted where α is 30,000 to 200,000 per cm, and no gap is given where it ends well below the cells' lowest transitions. The index is at 633 nm, from our DFT code's ε∞, with that spectrum's dispersion.", "check_against_measurements": {"summary": "Against measurements on dense films and bulk glasses of oxides and oxynitrides, this method's mean error, and its root-mean-square error in a change, were: density 1% low and 5% (45 cases); Young's modulus 18% low and 21% (29 cases); index 1% high and 3% (34 cases); dielectric constant κ 3% low and 37% (76 cases); Tauc gap 13% low and 23% (31 cases, and 1 with no value). Over amorphous materials of all sorts, they were 1% high and 2% for 50 bond lengths, and 1% high and 13% for 53 coordination numbers. No formation energy or thermal conductivity was compared. Those cases had ε∞ from VASP's finite field at one k-point, so the index and κ with our DFT code's ε∞ haven't been compared with measurements.", "properties": {"density": {"bar": "met", "least_change_taken_as_resolved": "12%"}, "Young's modulus": {"bar": "missed, with an error in a change of 21% (23% among films), against a bar of 11% and 64% for predicting no change", "least_change_taken_as_resolved": "26%"}, "refractive index": {"bar": "missed, with an error in a change of 4.1% among films, against a bar of 3.5% and 19% for predicting no change", "least_change_taken_as_resolved": "7%"}, "dielectric constant κ": {"bar": "missed, with an error in a change of 37% (45% among films), against a bar of 15% and 90% for predicting no change", "least_change_taken_as_resolved": "57%"}, "mean bond length": {"bar": "missed, with an error in a change of 2.7% among films, against a bar of 2% and 22% for predicting no change", "least_change_taken_as_resolved": "4%"}, "mean coordination number": {"bar": "missed, with an error in a change of 13% (15% among films), against a bar of 10% and 69% for predicting no change", "least_change_taken_as_resolved": "17%"}}}, "atoms_in_the_cell": {"Ga": 8, "In": 8, "O": 62, "Sn": 19}, "density_g_per_cm3": 6.314, "youngs_modulus_gpa": 120.529, "mean_coordination": 5.429, "mean_bond_length_angstrom": 2.058, "formation_energy_ev_per_atom": -1.803, "static_dielectric_constant": 13.646, "refractive_index": 2.084, "bulk_modulus_gpa": 108.579, "shear_modulus_gpa": 45.829, "electronic_dielectric_constant": 4.141, "hse06_gap_between_levels_at_gamma_ev": 2.327, "failures": [], "structure_from_the_learned_potential": {"cubic_cell_side_angstrom": 10.766, "positions_angstrom": {"Ga": [[5.578, 9.419, 5.993], [5.953, 6.518, 7.748], [8.464, 1.297, 2.082], [4.271, 3.612, 3.436], [6.679, 2.285, 4.507], [8.186, 8.644, 4.323], [7.17, 3.136, 10.613], [7.961, 9.157, 0.931]], "In": [[2.123, 9.915, 1.252], [5.469, 5.257, 1.321], [0.977, 10.102, 5.237], [10.058, 10.286, 9.919], [8.6, 0.037, 6.907], [5.369, 8.935, 2.211], [10.04, 3.553, 8.754], [1.834, 4.573, 0.798]], "O": [[1.534, 6.49, 1.633], [9.783, 6.647, 2.566], [5.343, 6.799, 2.859], [6.613, 6.939, 9.331], [10.219, 6.82, 5.93], [1.014, 2.669, 4.733], [7.711, 0.115, 8.724], [2.597, 3.742, 7.499], [9.887, 1.481, 3.245], [9.994, 8.966, 4.386], [3.438, 8.305, 1.735], [10.342, 0.678, 6.056], [1.828, 8.227, 4.073], [8.159, 4.043, 9.352], [6.26, 9.328, 0.248], [2.844, 0.415, 5.713], [5.029, 2.547, 7.907], [6.828, 5.276, 6.588], [0.185, 9.207, 1.061], [8.918, 7.932, 10.697], [7.389, 9.688, 5.63], [7.837, 6.81, 4.68], [5.723, 4.294, 10.237], [1.645, 6.319, 7.35], [3.194, 2.183, 2.835], [4.077, 0.197, 10.081], [5.377, 3.165, 1.88], [1.51, 9.062, 7.071], [9.901, 3.865, 6.706], [7.435, 8.899, 2.669], [3.765, 8.41, 9.044], [0.392, 3.743, 2.041], [10.374, 1.491, 9.182], [9.324, 6.178, 8.175], [9.693, 9.243, 8.119], [3.257, 2.787, 10.528], [1.403, 1.212, 1.005], [4.273, 0.029, 1.982], [4.934, 10.263, 7.539], [8.762, 0.031, 0.759], [9.07, 4.283, 4.193], [7.986, 2.001, 5.766], [5.678, 7.609, 6.294], [1.012, 3.681, 9.803], [4.786, 9.478, 4.31], [3.885, 6.221, 4.925], [1.445, 5.601, 4.297], [3.507, 3.586, 5.14], [6.002, 4.141, 4.148], [9.988, 5.454, 0.208], [8.441, 2.98, 1.232], [5.064, 1.53, 5.062], [0.922, 7.383, 9.599], [4.287, 5.712, 7.877], [2.447, 1.209, 8.056], [3.51, 4.963, 2.305], [7.554, 5.526, 1.138], [6.291, 1.52, 10.633], [1.771, 0.03, 3.333], [6.976, 1.196, 3.078], [1.513, 10.324, 9.832], [3.285, 5.414, 10.276]], "Sn": [[2.481, 5.095, 5.956], [4.527, 1.67, 0.869], [5.92, 6.109, 4.797], [3.609, 2.115, 6.57], [2.891, 10.03, 8.309], [5.93, 10.602, 9.431], [8.238, 6.052, 9.965], [0.164, 7.166, 4.1], [2.786, 6.768, 8.945], [4.156, 3.951, 8.993], [9.272, 4.664, 2.106], [1.543, 1.713, 9.804], [3.763, 0.417, 3.924], [10.732, 7.294, 0.717], [9.854, 2.468, 5.132], [0.028, 7.639, 7.738], [8.77, 5.432, 6.09], [1.081, 1.989, 2.854], [3.018, 6.828, 3.109]]}}, "structure_relaxed_by_dft": {"cubic_cell_side_angstrom": 10.75, "positions_angstrom": {"Ga": [[5.566, 9.42, 5.985], [5.947, 6.51, 7.743], [8.452, 1.291, 2.087], [4.276, 3.608, 3.426], [6.673, 2.292, 4.511], [8.174, 8.64, 4.323], [7.159, 3.137, 10.605], [7.957, 9.144, 0.925]], "In": [[2.116, 9.897, 1.25], [5.452, 5.269, 1.301], [0.973, 10.083, 5.234], [10.027, 10.273, 9.883], [8.59, 0.062, 6.906], [5.363, 8.921, 2.209], [10.035, 3.569, 8.746], [1.841, 4.562, 0.801]], "O": [[1.534, 6.482, 1.633], [9.759, 6.64, 2.551], [5.34, 6.79, 2.866], [6.603, 6.944, 9.33], [10.197, 6.817, 5.905], [1.032, 2.695, 4.733], [7.708, 0.1, 8.73], [2.586, 3.718, 7.49], [9.876, 1.483, 3.262], [9.986, 8.97, 4.365], [3.433, 8.29, 1.728], [10.343, 0.686, 6.059], [1.836, 8.217, 4.075], [8.148, 4.038, 9.33], [6.247, 9.311, 0.246], [2.832, 0.404, 5.711], [5.028, 2.523, 7.912], [6.816, 5.256, 6.582], [0.182, 9.19, 1.088], [8.914, 7.923, 10.661], [7.38, 9.694, 5.629], [7.813, 6.804, 4.678], [5.716, 4.3, 10.208], [1.629, 6.288, 7.327], [3.192, 2.178, 2.824], [4.056, 0.19, 10.078], [5.383, 3.175, 1.865], [1.521, 9.028, 7.06], [9.908, 3.875, 6.694], [7.424, 8.889, 2.663], [3.762, 8.387, 9.023], [0.39, 3.739, 2.04], [10.349, 1.499, 9.157], [9.304, 6.176, 8.152], [9.68, 9.231, 8.081], [3.257, 2.785, 10.517], [1.4, 1.212, 1.0], [4.28, 0.029, 1.986], [4.919, 10.266, 7.533], [8.761, 0.038, 0.755], [9.051, 4.272, 4.19], [7.984, 1.999, 5.776], [5.656, 7.603, 6.287], [1.024, 3.685, 9.786], [4.764, 9.449, 4.301], [3.855, 6.195, 4.924], [1.414, 5.58, 4.272], [3.526, 3.571, 5.142], [6.007, 4.136, 4.148], [9.981, 5.441, 0.199], [8.442, 2.974, 1.232], [5.064, 1.505, 5.068], [0.924, 7.371, 9.58], [4.282, 5.694, 7.859], [2.444, 1.202, 8.049], [3.508, 4.96, 2.301], [7.54, 5.504, 1.131], [6.281, 1.513, 10.618], [1.763, 0.03, 3.329], [6.953, 1.192, 3.078], [1.494, 10.298, 9.816], [3.284, 5.418, 10.265]], "Sn": [[2.436, 5.05, 5.923], [4.522, 1.668, 0.873], [5.895, 6.098, 4.8], [3.614, 2.095, 6.569], [2.879, 10.008, 8.303], [5.915, 10.588, 9.421], [8.228, 6.043, 9.947], [0.16, 7.165, 4.078], [2.781, 6.747, 8.91], [4.15, 3.943, 8.979], [9.258, 4.659, 2.104], [1.537, 1.711, 9.789], [3.754, 0.413, 3.921], [10.723, 7.285, 0.708], [9.857, 2.47, 5.142], [0.027, 7.621, 7.716], [8.755, 5.426, 6.07], [1.079, 1.988, 2.853], [3.014, 6.823, 3.107]]}}, "run_times": ["r²SCAN response to a field in our DFT code, 4 runs (97 atoms): 27 to 30 s each on one H100."]}